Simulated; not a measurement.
{"material": "La3Ta2N6", "space_group": "I4/mmm (139)", "method": "Plane-wave PAW DFT in our DFT code, on a perfect, fully ordered crystal, which may really be disordered, or stable only at another pressure or temperature. The main method, r²SCAN, relaxed it at 0 K within its space group, and searched its primitive cell for a lower electronic or magnetic state. Its Fermi surface is in r²SCAN, PBEsol, LAK (the meta-GGA of Lebeda, Aschebrock and Kümmel), HSE06 and r²SCAN with spin–orbit coupling, all from that structure and any moments, with no further search. Spin–orbit coupling is left out unless it's named. The interpolated bands were cut into sheets at a row of energies, for a thermal mean at 295 K, and Chambers's formula was summed over the electrons' semiclassical orbits on them, without magnetic breakdown. Except in any section on phonons, the scattering isn't calculated. Every state is assumed to have either the same mean free path λ or the same relaxation time, whose size then cancels from the weak-field Hall coefficient. In r²SCAN, PBEsol and r²SCAN with spin–orbit coupling the sheets are the program's coarser ones, since the run with the usual ones failed. The Hall tensors for assumed scattering in r²SCAN, PBEsol, LAK, HSE06 and r²SCAN with spin–orbit coupling, at 295 and 0 K, and any bands' parts of them, come instead from further runs, in which our own code summed the weak-field limit of Chambers's formula over the sheets' triangles, with no orbits. Those sheets were cut at the usual accuracy.", "definitions": "The Hall tensor R is that of E = (R B) × J, and is negative for electrons. Its mean is a third of its trace. The Hall density is 1/|eR|, from that mean, and counts the carriers only for a single round pocket. ρλ is the resistivity times an equal path, and its mean is that of the mean conductivity. The Hall mobility is the size of the mean R over the mean resistivity, so in an anisotropic metal it mixes directions. It's left out where the anisotropy is extreme, or puts it above the mobility for every choice of axes. The ballistic conductance is per area of the named plane. x lies along a, y in the plane of a and b, and z at right angles to both.", "tests": "Our tests, as shares of a Hall tensor's largest component (or of 0.5e-10 m³/C, if that is more), for assumed scattering: in the main method, finer meshes and sheets moved about 4,000 metals' tensors at 0 K by a median 0.3%, about one in 100 by over 10%, and the worst by 56%. Our own sum over the triangles stands in for the orbits where the usual sheets failed, where ρλ differs over tenfold between directions, or where the tensors at 0 and 295 K lie very far apart. In PBEsol, VASP with BoltzTraP2 repeated 131 cells of up to 8 atoms within a median 2.5% for equal paths and 5% for equal times, though a tenth were over about 20% off, and the worst 73%. The finer settings moved the mean transverse magnetoresistance at 100 T nm by a median 0.3% of itself and up to 20%, where it's over 0.001%. HSE06's k-mesh is twice as coarse as the others', and neither it nor the phonons' meshes were tested.", "lab_check": "Our Hall coefficients missed their lab check, which was fixed beforehand for equal paths. In 15 nonmagnetic compounds at room temperature, two of them silicides and none an aluminide, the main method's differed from the measured ones by a median 59%, with one sign wrong, and 5 of 14 elements' signs were wrong too. For equal times the compounds' differed by 57%, with no sign wrong. With the phonons' own scattering they differed by 39%, with no sign wrong, in the 14 that gave a value. Most of the measurements are of films or were read off figures, and three doubtful ones were left out. Other studies of three of our worst misses, which we looked for only afterwards, differ from those used by up to tenfold and lie nearer to ours, so these figures may overstate our errors up to twofold.", "series": ["Crystals in I4/mmm with 1+2 La, 2+4 N and 2 X in the primitive cell: Hall coefficients"], "doubts": ["Some of these results are doubtful; see the notes after them."], "with_the_phonons'_scattering": "Its phonons weren't calculated, so its stability is unchecked too.", "Hall_coefficient_at_295_K_for_assumed_scattering_1e-10_m3_C": {"r²SCAN": {"equal_mean_free_paths": {"field along a": -31.3, "field along c": -12.3, "mean": -25.0}, "equal_relaxation_times": {"field along a": -6.38, "field along c": -13.5, "mean": -8.75}}, "PBEsol": {"equal_mean_free_paths": {"field along a": -28.4, "field along c": -11.5, "mean": -22.7}, "equal_relaxation_times": {"field along a": -6.11, "field along c": -13.0, "mean": -8.42}}, "LAK": {"equal_mean_free_paths": {"field along a": -30.9, "field along c": -13.1, "mean": -25.0}, "equal_relaxation_times": {"field along a": -8.79, "field along c": -14.0, "mean": -10.5}}, "HSE06": {"equal_mean_free_paths": {"field along a": -7.81, "field along c": -12.8, "mean": -9.46}, "equal_relaxation_times": {"field along a": -12.5, "field along c": -13.4, "mean": -12.8}}, "r²SCAN with spin–orbit coupling": {"equal_mean_free_paths": {"field along a": -27.2, "field along c": -12.1, "mean": -22.2}, "equal_relaxation_times": {"field along a": -10.6, "field along c": -13.0, "mean": -11.4}}}, "its_mean_for_equal_paths": {"sign": "All 5 methods with a value have it negative, though they share that assumption.", "range_across_methods_1e-10_m3_C": 15.5, "as_percent_of_their_mean_size": 74.0}, "from_that_mean": {"r²SCAN": {"sign": "as of electrons", "Hall_density_1e22_per_cm3": 0.25, "Hall_density_per_atom": 0.0379}, "PBEsol": {"sign": "as of electrons", "Hall_density_1e22_per_cm3": 0.274, "Hall_density_per_atom": 0.0417, "Hall_mobility_for_each_nm_of_path_cm2_V_s": 6.37}, "LAK": {"sign": "as of electrons", "Hall_density_1e22_per_cm3": 0.25, "Hall_density_per_atom": 0.038}, "HSE06": {"sign": "as of electrons", "Hall_density_1e22_per_cm3": 0.66, "Hall_density_per_atom": 0.1}, "r²SCAN with spin–orbit coupling": {"sign": "as of electrons", "Hall_density_1e22_per_cm3": 0.281, "Hall_density_per_atom": 0.0428}}, "by_band_in_r²SCAN_for_equal_paths": {"about": "The bands near the Fermi level, upwards in energy, but for those with next to no part. Two that a screw axis sticks together on a face of the zone count as one.", "bands": [{"percent_of_the_conductivity": 78.5, "part_of_the_mean_Hall_coefficient_1e-10_m3_C": -18.7}, {"percent_of_the_conductivity": 20.1, "part_of_the_mean_Hall_coefficient_1e-10_m3_C": -1.73}, {"percent_of_the_conductivity": 1.4, "part_of_the_mean_Hall_coefficient_1e-10_m3_C": -4.58}]}, "magnetoresistance": {"about": "The rise of the resistivity in a field, in % and to no finer than 0.001, for equal paths. It depends only on the field times the path. A mean is over fields and currents along x, y and z. These values have no lab check.", "transverse_mean": {"r²SCAN": {"100 T nm": 1.3, "1000 T nm": 46.0}, "PBEsol": {"100 T nm": 1.4, "1000 T nm": 46.0}, "LAK": {"100 T nm": 1.1, "1000 T nm": 50.0}, "HSE06": {"100 T nm": 0.53, "1000 T nm": 30.0}, "r²SCAN with spin–orbit coupling": {"100 T nm": 1.1, "1000 T nm": 47.0}}, "longitudinal_mean": {"r²SCAN": {"100 T nm": 0.33, "1000 T nm": 5.2}, "PBEsol": {"100 T nm": 0.6, "1000 T nm": 7.5}, "LAK": {"100 T nm": 0.3, "1000 T nm": 4.6}, "HSE06": {"100 T nm": 0.2, "1000 T nm": 10.0}, "r²SCAN with spin–orbit coupling": {"100 T nm": 0.35, "1000 T nm": 7.0}}, "in_r²SCAN_at_100_T_nm": {"field along x": {"current along x": 0.06, "current along y": 0.2, "current along z": 3.2}, "field along y": {"current along x": 0.2, "current along y": 0.06, "current along z": 3.2}, "field along z": {"current along x": 0.43, "current along y": 0.43, "current along z": 0.87}}}, "Fermi_surface": {"r²SCAN": {"rho_lambda_1e-16_ohm_m2": {"along a": 26.0, "along c": 632.0, "mean": 38.2}, "mean_speed_1e5_m_s": 6.13, "ballistic_conductance_1e15_S_m2": {"(001)": 0.0293, "(100)": 0.238, "(110)": 0.253, "(101)": 0.233, "(111)": 0.251}}, "PBEsol": {"rho_lambda_1e-16_ohm_m2": {"along a": 24.7, "along c": 327.0, "mean": 35.7}, "mean_speed_1e5_m_s": 5.46, "ballistic_conductance_1e15_S_m2": {"(001)": 0.0449, "(100)": 0.252, "(110)": 0.269, "(101)": 0.247, "(111)": 0.266}}, "LAK": {"rho_lambda_1e-16_ohm_m2": {"along a": 26.7, "along c": 773.0, "mean": 39.4}, "mean_speed_1e5_m_s": 6.22, "ballistic_conductance_1e15_S_m2": {"(001)": 0.0247, "(100)": 0.232, "(110)": 0.246, "(101)": 0.227, "(111)": 0.244}}, "HSE06": {"rho_lambda_1e-16_ohm_m2": {"along a": 27.0, "along c": 4110.0, "mean": 40.4}, "mean_speed_1e5_m_s": 7.96, "ballistic_conductance_1e15_S_m2": {"(001)": 0.015, "(100)": 0.227, "(110)": 0.243, "(101)": 0.223, "(111)": 0.241}}, "r²SCAN with spin–orbit coupling": {"rho_lambda_1e-16_ohm_m2": {"along a": 26.2, "along c": 720.0, "mean": 38.6}, "mean_speed_1e5_m_s": 5.86, "ballistic_conductance_1e15_S_m2": {"(001)": 0.026, "(100)": 0.236, "(110)": 0.251, "(101)": 0.231, "(111)": 0.249}}}, "at_0_K": {"Hall_coefficient_1e-10_m3_C": {"r²SCAN": {"equal_mean_free_paths": {"field along a": -33.3, "field along c": -12.8, "mean": -26.5}, "equal_relaxation_times": {"field along a": -6.26, "field along c": -13.3, "mean": -8.6}}, "HSE06": {"equal_mean_free_paths": {"field along a": -4.61, "field along c": -12.8, "mean": -7.33}, "equal_relaxation_times": {"field along a": -13.3, "field along c": -13.4, "mean": -13.3}}}, "largest_change_of_a_component_with_finer_meshes_and_sheets_in_r²SCAN": {"equal_mean_free_paths": {"1e-10_m3_C": 0.19, "percent_of_the_largest_component": 0.6}, "equal_relaxation_times": {"1e-10_m3_C": 0.087, "percent_of_the_largest_component": 0.7}}}, "copper_calculated_likewise": {"Hall_coefficient_at_295_K_1e-10_m3_C": {"with_the_phonons'_scattering": {"r²SCAN": -0.399, "PBEsol": -0.389, "RPBE": -0.477}, "equal_mean_free_paths": {"r²SCAN": -0.357, "PBEsol": -0.358, "LAK": -0.35, "HSE06": -0.375}, "equal_relaxation_times": {"r²SCAN": -0.452, "PBEsol": -0.453, "LAK": -0.444, "HSE06": -0.472}}, "transverse_magnetoresistance_at_100_T_nm_percent": {"r²SCAN": 0.027, "PBEsol": 0.027, "LAK": 0.027, "HSE06": 0.028}}, "structure_in_r²SCAN": {"conventional_cell": {"lengths_A": [4.069, 4.069, 20.191], "angles_deg": [90.0, 90.0, 90.0]}, "primitive_vectors_A": [[-2.0345, 2.0345, 10.0955], [2.0345, -2.0345, 10.0955], [2.0345, 2.0345, -10.0955]], "fractional_sites": [["La", 0.0, 0.0, 0.0], ["La", 0.1806, 0.1806, 0.0], ["La", 0.8194, 0.8194, 0.0], ["Ta", 0.3988, 0.3988, 0.0], ["Ta", 0.6012, 0.6012, 0.0], ["N", 0.3026, 0.3026, 0.0], ["N", 0.6974, 0.6974, 0.0], ["N", 0.5859, 0.0859, 0.5], ["N", 0.0859, 0.5859, 0.5], ["N", 0.4141, 0.9141, 0.5], ["N", 0.9141, 0.4141, 0.5]]}, "notes_on_the_results": {"doubts": ["In r²SCAN its ρλ differs 24-fold between directions, so a polycrystal's Hall coefficient can lie far from this mean.", "In r²SCAN, LAK, HSE06 and r²SCAN with spin–orbit coupling it conducts so poorly in some direction that the Hall components with the current or the Hall voltage along it, and so their mean, may be numerically unsure."]}, "run_times": ["relaxation of the crystal in our DFT code, with no result as it ran out of memory: 506 s on 32 vCPUs (AMD EPYC).", "relaxation of the crystal in our DFT code, with no result as it ran out of memory: 1,048 s on 60 vCPUs (AMD EPYC).", "r²SCAN relaxation of the crystal, with a search for lower electronic states, in our DFT code (11 atoms): 217 s on 32 vCPUs (AMD EPYC 9755).", "r²SCAN Fermi sheets at 295 K, with their orbits in a magnetic field, in our DFT code, in which at least one calculation stopped for want of memory: 168 s on 16 vCPUs (AMD EPYC).", "r²SCAN Fermi sheets at 295 K, with their orbits in a magnetic field, in our DFT code (11 atoms): 63 s on 16 vCPUs (AMD EPYC).", "r²SCAN Fermi sheets at 0 K, with their orbits in a magnetic field, in our DFT code, 2 runs (11 atoms): 48 to 192 s each on 16 vCPUs (AMD EPYC).", "PBEsol Fermi sheets at 295 K, with their orbits in a magnetic field, in our DFT code, in which at least one calculation stopped for want of memory: 159 s on 16 vCPUs (Intel Xeon).", "PBEsol Fermi sheets at 295 K, with their orbits in a magnetic field, in our DFT code (11 atoms): 52 s on 16 vCPUs (AMD EPYC).", "LAK Fermi sheets at 295 K, with their orbits in a magnetic field, in our DFT code (11 atoms): 263 s on 16 vCPUs (AMD EPYC).", "HSE06 Fermi sheets at 295 K, with their orbits in a magnetic field, in our DFT code (11 atoms): 1,117 s on 16 vCPUs (Intel Xeon).", "HSE06 Fermi sheets at 0 K, with their orbits in a magnetic field, in our DFT code (11 atoms): 367 s on 16 vCPUs (AMD EPYC).", "r²SCAN with spin–orbit coupling Fermi sheets at 295 K, with their orbits in a magnetic field, in our DFT code, in which at least one calculation stopped for want of memory: 827 s on 16 vCPUs (Intel Xeon).", "r²SCAN with spin–orbit coupling Fermi sheets at 295 K, with their orbits in a magnetic field, in our DFT code (11 atoms): 840 s on 16 vCPUs (Intel Xeon).", "r²SCAN Fermi sheets at 295 K, for the sum over their triangles, in our DFT code (11 atoms): 543 s on 16 vCPUs (Intel Xeon).", "PBEsol Fermi sheets at 295 K, for the sum over their triangles, in our DFT code (11 atoms): 314 s on 16 vCPUs (AMD EPYC).", "LAK Fermi sheets at 295 K, for the sum over their triangles, in our DFT code (11 atoms): 497 s on 16 vCPUs (Intel Xeon).", "HSE06 Fermi sheets at 295 K, for the sum over their triangles, in our DFT code (11 atoms): 923 s on 16 vCPUs (AMD EPYC).", "r²SCAN with spin–orbit coupling Fermi sheets at 295 K, for the sum over their triangles, in our DFT code, in which at least one calculation stopped for want of memory: 766 s on 16 vCPUs (Intel Xeon).", "r²SCAN with spin–orbit coupling Fermi sheets at 295 K, for the sum over their triangles, in our DFT code (11 atoms): 1,388 s on 32 vCPUs (Intel Xeon).", "r²SCAN Fermi sheets at 0 K, for the sum over their triangles, in our DFT code (11 atoms): 156 s on 16 vCPUs (AMD EPYC)."]}